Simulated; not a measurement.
{"step": "Al(acac)(CH3)2* → Al(CH3)2* + acac*", "abbreviations": {"acac": "acetylacetonate, C5H7O2"}, "face": "Rh(111)", "about": "Part of a network of reactions for the thermal atomic layer deposition of Rh on itself. The slab was cut from the crystal at rev-vdW-DF2's lattice (a = 3.811 Å), and is 6.6 Å thick, with its lowest 50% of atoms held. In rev-vdW-DF2's tests of this slab with Cl, CO and an adatom, a finer k-mesh than the energies' moved an energy of adsorption by up to 0.01 eV (0.6%), a wider cell (where the site was the same) by 0.04 eV (2.1%), and more held layers by 0.06 eV (3.0%), where the percentages are of those energies' mean size. The clean slab has no moment in rev-vdW-DF2, but r²SCAN+rVV10 has a magnetic state that is 3 meV an atom lower, which isn't used.", "method": "Plane-wave PAW DFT in our DFT code. rev-vdW-DF2 made the structures and vibrations, from starts that learned potentials proposed, and r²SCAN+rVV10, optB88-vdW and RPBE are single points on those structures. optB88-vdW is close kin to rev-vdW-DF2, so their agreement shows little, and RPBE has no dispersion, so it binds large fragments too weakly. A star marks what is adsorbed. Each fragment is alone in its cell on a clean face, where a film that grows is crowded and rough. Energies are electronic, with no zero-point energy unless they say so. The slab is Rh100, with its lowest 50 atoms held, in a cell of 1.57 nm² by 25 Å, with a dipole correction. Its k-mesh is 2×2 shifted for structures and 3×3 for energies, which are extrapolated from a Gaussian smearing of 0.2 eV. Each energy had a search for lower electronic states. rev-vdW-DF2's also tested for a magnet, and the other methods have spin only where it found one. Wavenumbers are with the slab held still, so by the reduced mass the stretch of a bond to one of its atoms is too low, by up to about half where that atom is much the lighter. Reactants and products are each at their lowest found, and apart, from runs that aren't among those timed here. Free molecules and solids were relaxed in rev-vdW-DF2 too, in cells and meshes of their own, and each method has one cutoff for them and the slab. Atoms count as bonded within 1.22 times the sum of their covalent radii plus 0.1 Å, and hollows of different stacking aren't told apart.", "search": "The learned potential PET-MAD began 32 scans, and refined the lowest, which it also tried at 24 other places. Another learned potential climbed from 32 copies of the lowest tops. A second search began from a low pose of Al(acac)(CH3)2* that DFT had relaxed. DFT tried 2 of the lowest paths, and a lower one may exist. Moves between sites and conformers are taken to be faster than the step. One calculator jumped between all these structures, which is the likely cause of any warning on its trajectory's energy.", "known_errors": ["Against 15 barriers of small molecules on Ru, Rh, Ir and NiAl, derived from measurements (three are those of functionals that match molecular beams, one of them RPBE), the mean absolute error was 0.41 eV (46% of the mean size) in rev-vdW-DF2, 0.50 (55%) in r²SCAN+rVV10, 0.35 (39%) in optB88-vdW and 0.16 (18%) in RPBE. On average rev-vdW-DF2 put the 7 from the gas 0.56 eV (77%) too low, the 5 splittings on the surface 0.29 eV (31%) too low and the 3 recombinations 0.28 eV (22%) too high. In rev-vdW-DF2, 29 differences between them of over 0.2 eV (0.87 on average) were 58% off, and 86% had the right sign. So rev-vdW-DF2 missed our pass mark (0.2 eV and 25%, with differences under 50% off and 85% right in sign). RPBE met it. Trends between faces are barely tested. No measured case had a halogen, a precursor or a large ligand, or was on Mo or a silicide.", "In all 26 whole reactions that were checked against tabulated enthalpies (of metal halides, carbonyls and RuO₄), all four methods put the way from the gaseous precursor to the film too far uphill, by a mean 1.6 to 1.9 eV a molecule (47% to 57% of the mean size). Their spread doesn't show this error, and how it's shared among the steps is unknown.", "A random 162 steps were searched again on PET-MAD alone, about three times as hard and from another seed. In rev-vdW-DF2 its top was over 0.1 eV lower (about 14% of a typical barrier) in 24, and that much higher in 11. Only 10 of the lower ones were converged saddles that lead to the products, and those were at most 0.5 eV lower.", "As a test of the program alone, VASP made r²SCAN+rVV10 single points on the same structures for 1099 steps of smaller fragments without spin. Its barriers differed from our DFT code's by a mean 0.004 eV (0.6% of their mean size), and by at most 0.03."], "outcome": "The top is a saddle that was converged on DFT's forces, with a negative curvature along its mode. DFT relaxations from its two sides gave the structures before and after it. Those could stop at 0.05 eV/Å, so either may be a shelf and no true minimum.", "top_above_the_reactants_eV": {"rev-vdW-DF2": 1.1, "r²SCAN+rVV10": 1.21, "optB88-vdW": 1.06, "RPBE": 0.84, "range": "0.37 eV, 35% of their mean size (0.15 eV without RPBE)"}, "top_above_the_free_molecule_eV": {"rev-vdW-DF2": -1.09, "r²SCAN+rVV10": -1.59, "optB88-vdW": -1.01, "RPBE": 1.38, "range": "2.97 eV, 234% of their mean size (0.58 eV without RPBE)", "signs": "differ, but only by RPBE's"}, "reaction_energy_eV": {"rev-vdW-DF2": 0.85, "r²SCAN+rVV10": 0.92, "optB88-vdW": 0.86, "RPBE": 0.56, "range": "0.36 eV, 45% of their mean size (0.07 eV without RPBE)", "signs": "agree"}, "rates": {"about": "By transition-state theory, at kT/h over the highest in free energy of the top and the two sides, with no tunnelling, diffusion or count of equivalent paths. Where two fragments meet, a constant is per site, and is to be multiplied by both coverages. The adsorbate's atoms vibrate harmonically on a rigid slab, with imaginary modes and those under 50 cm⁻¹ raised to that, which understates the entropy of what is loosely bound.", "°C": [200, 300, 400], "forward": {"rev-vdW-DF2_zero_point_change_to_the_top_eV": -0.03, "rev-vdW-DF2_prefactor_over_the_top_at_300_°C_per_s": "2.2e+14", "log10_rate_constant_per_s": {"rev-vdW-DF2": [2.9, 4.9, 6.4], "r²SCAN+rVV10": [1.7, 4.0, 5.6], "optB88-vdW": [3.3, 5.3, 6.7], "RPBE": [5.6, 7.2, 8.3], "range": [3.9, 3.2, 2.7], "range_without_RPBE": [1.6, 1.3, 1.1]}}, "backward": {"rev-vdW-DF2_zero_point_change_to_the_top_eV": -0.01, "rev-vdW-DF2_prefactor_over_the_top_at_300_°C_per_s": "6.9e+12", "log10_rate_constant_per_s": {"rev-vdW-DF2": [10.2, 10.7, 11.0], "r²SCAN+rVV10": [9.9, 10.4, 10.8], "optB88-vdW": [10.8, 11.2, 11.4], "RPBE": [9.9, 10.4, 10.8], "range": [0.9, 0.8, 0.6], "range_without_RPBE": [0.9, 0.8, 0.6]}}, "from_the_gas": {"about": "Of an ideal gas that is trapped at every collision, and then either leaves or takes this step, on 15 sites a nm².", "collisions_per_site_and_s_at_10_Pa": [6500.0, 5900.0, 5400.0], "log10_chance_per_collision": {"rev-vdW-DF2": [0.0, 0.0, 0.0], "r²SCAN+rVV10": [0.0, 0.0, 0.0], "optB88-vdW": [0.0, 0.0, 0.0], "RPBE": [-20.8, -18.3, -16.4], "range": [20.8, 18.3, 16.4], "range_without_RPBE": [0.0, 0.0, 0.0]}}}, "in_rev-vdW-DF2": {"apart": {"Al(acac)(CH3)2*": "Al to 3 Rh; C to 2 Rh; H to 1 Rh; C to 1 Rh (×3); O to 1 Rh (×2)", "Al(CH3)2*": "Al to 3 Rh; C to 1 Rh", "acac*": "C to 1 Rh (×3); O to 2 Rh; O to 1 Rh"}, "along_the_path": {"before": {"eV_against_the_top_on_the_structures_mesh": -0.54, "parting_Al1–O23_Å": 1.83, "bonded": "Al to 3 Rh; C to 1 Rh (×4); O to 1 Rh (×2)"}, "top": {"eV_against_the_top_on_the_structures_mesh": 0.0, "parting_Al1–O23_Å": 2.63, "bonded": "Al to 3 Rh; C to 1 Rh (×3); O to 1 Rh (×2)"}, "after": {"eV_against_the_top_on_the_structures_mesh": -0.14, "parting_Al1–O23_Å": 3.5, "bonded": "Al to 3 Rh; C to 1 Rh (×4); O to 1 Rh (×2)"}}, "at_the_top": {"bonds_to_the_slab_Å": {"Al1–Rh(s)": [2.4, 2.45, 2.83], "C2–Rh(s)": [2.17], "C14–Rh(s)": [2.27], "O15–Rh(s)": [2.07], "C16–Rh(s)": [2.17], "O23–Rh(s)": [2.13]}, "own_bonds_Å": {"Al1–C2": 2.29, "Al1–C6": 1.96, "C10–C14": 1.51, "C14–O15": 1.32, "C14–C16": 1.46, "C16–C18": 1.45, "C18–C19": 1.5, "C18–O23": 1.29}, "bader_charge_e": 0.44, "bader_charges_e": {"Al1": 2.07, "C2": -0.4, "C6": -0.71, "C10": 0.01, "C14": 0.65, "O15": -1.03, "C16": -0.1, "C18": 0.75, "C19": 0.01, "O23": -1.12}, "work_function_eV": {"clean": 5.42, "with_it": 4.55}, "d_band_centre_of_the_bonded_atoms_when_clean_eV": -1.77, "largest_move_of_a_slab_atom_Å": 0.19, "wavenumbers_cm-1": "120i 54 68 73 78 83 92 107 138 147 164 175 202 212 222 232 239 259 268 298 369 396 400 454 498 562 601 603 634 647 670 725 829 869 890 958 969 978 985 1132 1162 1183 1186 1249 1335 1339 1346 1354 1374 1386 1391 1394 1402 1408 1417 1422 2815 2865 2904 2916 2935 2937 2979 2991 3012 3015 3025 3039 3050", "structure_Å": "Al1 0.00 0.00 2.00; C2 -1.33 -1.85 2.25; H3 -0.47 -2.29 2.77; H4 -1.87 -1.12 2.89; H5 -2.06 -2.67 2.13; C6 0.54 0.32 3.86; H7 -0.33 0.35 4.53; H8 1.07 1.28 3.92; H9 1.23 -0.47 4.20; C10 -6.30 -0.24 2.89; H11 -6.71 -1.15 2.43; H12 -7.05 0.56 2.87; H13 -6.06 -0.49 3.94; C14 -5.00 0.17 2.21; O15 -4.12 -0.80 2.07; C16 -4.64 1.58 2.26; H17 -5.41 2.24 2.68; C18 -3.28 2.04 2.48; C19 -3.03 3.24 3.35; H20 -3.88 3.95 3.33; H21 -2.89 2.90 4.38; H22 -2.11 3.75 3.03; O23 -2.27 1.31 2.17; Rh(s) -1.05 -1.25 0.18; Rh(s) 1.66 -1.17 0.04; Rh(s) 0.34 1.22 -0.03; Rh(s) -5.12 1.17 0.18; Rh(s) -3.77 -1.18 0.06; Rh(s) -2.34 1.17 0.04"}}, "notes": ["Whatever has over nine atoms other than H is in a wider cell than the rest. Each energy is taken against its own cell's clean slab.", "In RPBE the reactant lies above the free molecule at this structure, so that method's rates here mean little.", "No barrier was sought between the gas and its adsorbed state."], "doubts": ["Some of these results are doubtful; see the notes after them."], "notes_on_the_results": {"doubts": ["Al(acac)(CH3)2* is 0.26 eV higher in rev-vdW-DF2 in the lowest pose found with no bond past the usual limit."]}, "run_times": ["a search for a fragment's poses with the learned potential PET-MAD (123 atoms): 1,326 s on 16 vCPUs (Intel Xeon).", "a search for a step's saddles with the learned potential PET-MAD, 2 runs (123 atoms): 2,751 to 4,320 s each on 16 vCPUs (AMD EPYC).", "rev-vdW-DF2 search for a saddle and its ends in our DFT code, with the learned potential PET-MAD choosing the steps, 3 runs (123 atoms): 464 to 2,544 s each on 16 vCPUs (AMD EPYC, Intel Xeon).", "rev-vdW-DF2 relaxation of a slab in our DFT code (100 atoms): 59 s on 16 vCPUs (AMD EPYC).", "rev-vdW-DF2 single point on a slab in our DFT code, with a search for lower electronic states, 3 runs (100 to 123 atoms): 37 to 1,083 s each on 16 vCPUs (AMD EPYC).", "r²SCAN+rVV10 single point on a slab in our DFT code, with a search for lower electronic states, 2 runs (100 to 123 atoms): 352 to 419 s each on 16 vCPUs (AMD EPYC).", "optB88-vdW single point on a slab in our DFT code, with a search for lower electronic states, 2 runs (100 to 123 atoms): 75 to 176 s each on 16 vCPUs (AMD EPYC, Intel Xeon).", "RPBE single point on a slab in our DFT code, with a search for lower electronic states, 2 runs (100 to 123 atoms): 57 to 85 s each on 16 vCPUs (AMD EPYC).", "searches for saddles and their ends with a learned potential, and not DFT (123 atoms): 11 s on one shared H100.", "rev-vdW-DF2 force constants of an adsorbate by finite differences in our DFT code, 4 runs (123 atoms): 1,213 to 1,362 s each on 16 vCPUs (AMD EPYC)."]}